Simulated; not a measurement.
{"formula": "KNiNpS3", "space_group": "Cmcm", "property": "magnetic ordering temperature, exchange couplings and magnons", "method": {"name": "r²SCAN linear response, with a classical Monte Carlo", "program": "The DFT code and UppASD 6.0.2", "known_error": "On insulators it came within a fifth of the measured ordering temperature for 10 of 16 in our first test, but within a quarter for only 3 of 11 in a second, where it gave 0.5 to 5 times the measured one."}, "notes": ["The spins are turned slightly, with all the electrons free to relax, and the energy is mapped on E = −Σ J e·e over pairs of unit vectors, so a positive J favours parallel spins.", "The response is on a k-mesh of 108 points, with 132 empty bands and a smearing of 0.05 eV.", "The Curie–Weiss temperature is much rougher than an ordering temperature, and can have the wrong sign where couplings compete.", "For Cr, Mn, Fe and Ni, r²SCAN's couplings are about 1.1 to 1.7 times too strong (judging by Alaei et al., arXiv:2504.15764). Classical spins order too low, which partly hides that in the temperature.", "The remaining notes are on the crystal's structure and ground state.", "A partly filled 5f shell has several states in r²SCAN, and a calculation can end in one that is up to 0.1 eV per atom above the lowest, with another gap and another ranking of the magnetic orders.", "The ground state's moments on neptunium are the spins alone, without the orbital moments that spin–orbit coupling brings. The real moments on neptunium, and their order, may be quite different, or they may vanish.", "r²SCAN puts the filled 5f levels of neptunium too high and the empty ones too low, so the real gap may be much wider than r²SCAN's.", "r²SCAN can choose the wrong magnetic order, or give one to a crystal that really has none."], "caution": "Some of these results are doubtful; see the notes after them.", "structure": {"cell": {"a": 4.001, "b": 13.602, "c": 10.434}, "sites": [["K", "4c", 0, 0.259, 0.25], ["Ni", "4c", 0, 0.5343, 0.25], ["Np", "4a", 0, 0, 0], ["S", "4c", 0, 0.9483, 0.25], ["S", "8f", 0, 0.3759, 0.567]], "relaxed_in": "r²SCAN", "starting_structure": "a calculated one from the Open Quantum Materials Database"}, "values": {"neel_temperature_K": null}, "ground_state": {"method": "r²SCAN", "program": "dft", "energy_above_hull_meV_per_atom": 0, "magnetic_order": "antiferromagnetic"}, "notes_on_the_results": {"notes": ["These values belong to the calculated collinear order, which may well not be the real one, and another order would have others. With no atom moved, an order that alternates from cell to cell lies 13 meV per Ni or Np atom lower than the order that the search found.", "Because of the f moments of Np, none of the figures below is given as a value.", "In this calculation it is an insulator, with a gap of 0.36 eV. That is judged on a k-mesh, between whose points so narrow a gap may close. Its spins are Ni 1.02 and Np 3.14 μB, with what they induce around them. Spin–orbit coupling is left out, and the functional describes the f moments of Np badly, so what follows may be far from the truth.", "The chief couplings in meV, each with the first atom's number of such neighbours and how their spins lie: Ni–Np −12.1 (4 at 3.32 Å, half opposed), +0.04 (4 at 7.93 Å, half opposed); Ni–Ni −1.7 (2 at 4.00 Å, parallel); Np–Np +8.6 (2 at 4.00 Å, parallel), −1.0 (2 at 5.22 Å, opposed).", "All of one atom's couplings add up to: Ni +0.12, Np +24.8 meV. In such a sum each counts as positive where it favours this order. The model fades them out between 7 and 14 Å, and each sum is of the faded ones, though the chief couplings are given whole. Pairs that the crystal's symmetry relates have different couplings in this order, which no Heisenberg model on a rigid lattice would give. The couplings are therefore averaged, and then add up to: Ni −3.90, Np +20.8 meV. In the model, parallel spins lie 26 meV per spin above this order, with the structure held.", "Cooled in UppASD, the model ends in another collinear order, 23 meV per spin below this order. That gain is 84.3% of the cooled state's energy. In that state the Ni–Np pairs at 3.32 Å that are parallel in this order have a mean cosine of −1.00, and the Np–Np pairs at 6.57 Å that are opposed in this order have a mean cosine of +1.00. That is for the averaged couplings. With those that were calculated, a small turn lowers this order's energy markedly, so a canted state or another order may lie lower.", "In a classical Monte Carlo (UppASD) the cooled state orders at 103 K, against 210 K in mean field. That state isn't the collinear order that was calculated. Couplings from small turns may not hold so far from the calculated order, so they suggest only that turning some spins would lower it. In one direction its order has next to no stiffness, since its layers or chains are hardly coupled or since couplings cancel, and a lone layer or chain of such spins never quite orders. So the Monte Carlo's figure is only an estimate: the temperature at which the order spreads across the finite sample that was simulated, or across one of its layers. Whether and where the real crystal orders would depend on its anisotropy and on quantum fluctuations, which are left out. The Curie–Weiss temperature is −67 K for these classical spins.", "With the same couplings, quantum spins that all had one S would have mean-field and Curie–Weiss temperatures (S + 1)/S times as large as these classical ones. But the model's moments differ in size, and if the real spins do too, no such factor holds.", "The remaining notes are on the crystal's structure and ground state.", "In its magnetic order, a distortion shifts atoms by up to 0.02 Å, which is averaged out in the structure that is given."]}, "run_times": {"this_property": ["r²SCAN single point (12 atoms, 81 k-points, spin-polarised, light settings): 4.3 min on 4 vCPUs (Intel Xeon).", "r²SCAN single point with exchange couplings (12 atoms, 108 k-points, spin-polarised): 11 min on 32 vCPUs (Intel Xeon).", "UppASD, classical Heisenberg Monte Carlo temperature scan with the model's ground state (4 spins and 322 couplings per cell, supercells of some thousands of spins): 81 s on 16 vCPUs (AMD EPYC).", "Together these used 6.6 vCPU-hours."]}}